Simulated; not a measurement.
{"subject": "A step of wet etching: the Si–Sb bond of SiH₂(OH)–SbH₂, attacked in water by HF, with 3 further water molecules", "context": "The cluster is a free molecule that stands for one site of antimony-doped silicon, with no lattice to hold it. The etchant is met in dilute HF. Clusters and etchants are crossed systematically, so this needn't be a workable etch, and one step's rate isn't a film's etch rate.", "cluster_smiles": "O[SiH2:1][SbH2:2]", "etchant_smiles": "[FH:3]", "numbered_atoms": "1 is the centre, 2 leaves it, and 3 or an atom like it attacks. Protons on N, O, S and halogens are free to move, so the names are of the starting forms.", "total_charge": 0, "method": {"search": "A learned potential (OrbMol-v2), with a correction for the solvent that we fitted to DFT, searched at random for the complexes, intermediates and saddles, with protons passing directly or by way of the other molecules. It kept only paths on which the named etchant breaks the named bond, though a water may bind the centre too, and which leave the cluster's other bonds whole. So an attack by another of the molecules, on another bond or on a capping group may be faster. Most of that search ran on a quicker network that we taught to copy the potential, which then refined the lowest. All structures are closed shells, so no path by way of radicals, or of the solid's own electrons and holes, was searched.", "structures_and_vibrations": "B3LYP-D4 in PySCF, in a C-PCM continuum of water with SMD's radii (but at least 2 Å for metals), then converged the lowest candidates, followed each saddle downhill to both its ends by relaxations in short steps, and gave the vibrations, by differences of its forces. Its basis is def2-SVP on H to F, and def2-TZVP on heavier atoms without the main groups' f functions, with diffuse functions on N, chalcogens and halogens. Every structure, vibration and energy here is from DFT or beyond. ", "energies": "Final energies are single points by PySCF, in the def2-TZVPD basis with density fitting, in SMD's continuum of water at 25 °C, with SMD18's radii for Br and I and at least 2 Å for each metal. Elements past Kr have def2's scalar-relativistic core potentials, and there is no other relativity, no spin–orbit coupling and no counterpoise correction. The second continuum is C-PCM, with 1.2 times the van der Waals radii (1.32 Å for H, and at least 2.4 Å for metals) and no surface tensions. The values in a vacuum are on the same structures. There most ions with two or more negative charges don't bind their last electrons, which only the basis holds in. CCSD(T) is a composite estimate of its basis limit in a vacuum, with ωB97M-V's solvation energy added: Hartree–Fock in quadruple zeta, MP2's correlation extrapolated from triple and quadruple zeta (both by PySCF), and Psi4's DLPNO-CCSD(T) less its local MP2 in triple zeta, with its normal cut-offs, but for a tight one on pairs and looser ones on triples. The bases are jun-cc-pV(n+d)Z for H, B to F and Al to Cl, cc-pwCVnZ for the d block, and aug-cc-pwCVnZ less its highest diffuse shell for the heavier p block, with core potentials from Cu on. The d block's outer cores and the heavier p block's d shells are correlated, and other cores are frozen. On 14 small reactions of ours, the local approximation was 0.014 eV (0.6% of their mean size) from canonical CCSD(T) on average, and at most 0.04 eV (3%), and bound every complex a little too weakly.", "charges_and_bond_orders": "Charges, Wiberg's bond orders (both in intrinsic atomic orbitals) and frontier levels are ωB97M-V's in SMD. Atoms are numbered by their lines in that point's own structure, and angles are in degrees.", "free_energies": "A free energy adds to each method's energy the zero-point and thermal terms of a rigid rotor and harmonic oscillator, with Grimme's free-rotor entropy for soft modes, at 1 mol/L. Each state is the lowest arrangement that was found for it, with no symmetry number or entropy of conformers, so values are for one bond. Changes of conformer and of hydrogen bonds, the moves of protons away from an intermediate's centre or within the reactants' and products' complexes, and a metal's uptake of water are all taken to be fast.", "barriers_and_rates": "The barrier is the largest rise in free energy along the path, from the separate reactants, their complex, or any intermediate that is reached before that rise's top. B3LYP-D4, with estimated thermal terms, judges which minima off the path are so reached. But where such a minimum seemed deep enough to raise the barrier, and its way in lay within about 30 kJ/mol of that top, ωB97M-V at 25 °C settles it for all methods. Every method's barrier is along the path that is lowest by ωB97M-V, which needn't be its own lowest. Rates are Eyring's, with no tunnelling or recrossing. The continuum is that of pure water at 25 °C at every temperature, which is a rough stand-in for a hot or concentrated bath, and its own entropy is counted in the energy. Bringing molecules together costs a gas's entropy here, so a barrier from the separate reactants probably grows too fast with temperature, by roughly 15 kJ/mol in 100 K, and these rates give no reliable activation energy."}, "known_errors": "These calculations missed their check against measurements, in every method. On 31 measured rates of molecules in water, ωB97M-V's barriers are 13 kJ/mol (17%) off on average, which is over a hundredfold in rate. It orders 49 of 53 clearly different pairs of molecules' rates rightly, but its differences are about as far off as the measured ones are large. Against 19 etch rates of Si, Ge and their compounds, each taken as one site's barrier, it's 27 kJ/mol (30%) off, and orders only 16 of 21 clear pairs rightly, so it doesn't predict selectivities. Its 22 activation energies are 30 kJ/mol (51%) too low on average. No molecule tested an oxidation, fluoride's attack on Si, or any bond of Si or Ge but Si–O, and nothing tested HfO₂, ZrO₂, a low-k film or any III–V compound but AlN. In our own tests, three new searches in place of the one, with an earlier and less thorough way of following them up, moved 102 barriers by 4 kJ/mol (6%) on average, 13 of them by over 10, and by at most 26. Converging and vibrating the structures again in a triple-zeta basis on every atom moved 21 smaller cases' barriers by 1.2 kJ/mol (1.4%) on average, and by at most 4. The forces leave out the grid's response. Adding it, on a finer grid, moved 34 structures' free energies by 0.3 kJ/mol on average (0.4% of a typical barrier), and by at most 3.", "separate_reactants": {"about": "The zero of every level is the cluster alone at 1 mol/L, and the etchant together with its waters at 1 mol/L, each in the continuum.", "cluster": {"centre": "Si2", "centre's_charge": 0.86, "centre's_neighbours": [{"atoms": "Si2–Sb3", "group": "SbH₂, which leaves", "length_ang": 2.596, "bond_order": 0.99, "charge": 0.19}, {"atoms": "Si2–O1", "group": "OH", "length_ang": 1.67, "bond_order": 0.74, "charge": -0.91, "hydrogen_bonds_accepted": 0, "angle_from_the_leaving_atom": 115}, {"atoms": "Si2–H5", "group": "H", "length_ang": 1.489, "bond_order": 0.9, "charge": -0.18, "angle_from_the_leaving_atom": 109}, {"atoms": "Si2–H6", "group": "H", "length_ang": 1.483, "bond_order": 0.92, "charge": -0.16, "angle_from_the_leaving_atom": 111}], "highest_filled_eV": -8.729, "lowest_empty_eV": 1.001}, "etchant_with_its_waters": {"molecules": "HF + 3 H₂O", "highest_filled_eV": -11.694}}, "mechanism": "associative: the centre takes a new group, and the bond breaks afterwards", "lowest_path_found": [{"point": "the reactants' complex", "molecules": "SbSiH₅O + HF + 3 H₂O", "free_energy_at_25_C_kJ_per_mol": {"ωB97M-V": 22.9, "PBE0-D3(BJ)": 16.8, "r²SCAN-D4": 18.5, "LC-ωPBE-D3(BJ)": 20.5, "CCSD(T)": 24.7, "ωB97M-V in C-PCM": 24.4}, "energy_without_thermal_terms_by_ωB97M-V_kJ_per_mol": -27.7, "centre": "Si2", "centre's_charge": 0.85, "centre's_neighbours": [{"atoms": "Si2–Sb3", "group": "SbH₂, which leaves", "length_ang": 2.602, "bond_order": 0.97, "charge": 0.17}, {"atoms": "Si2–O1", "group": "OH", "length_ang": 1.666, "bond_order": 0.74, "charge": -0.9, "hydrogen_bonds_accepted": 1, "angle_from_the_leaving_atom": 111}, {"atoms": "Si2–H9", "group": "H", "length_ang": 1.484, "bond_order": 0.93, "charge": -0.16, "angle_from_the_leaving_atom": 110}, {"atoms": "Si2–H10", "group": "H", "length_ang": 1.488, "bond_order": 0.9, "charge": -0.17, "angle_from_the_leaving_atom": 112}]}, {"point": "saddle 1", "what": "Between the two ends of its descents, Si2–F4 forms, H13 moves from F4 to O5 and H14 moves from O5 to O7.", "unstable_mode_per_cm": "533i", "that_mode_mostly_changes": ["O7–H14", "O5–H14"], "free_energy_at_25_C_kJ_per_mol": {"ωB97M-V": 55.8, "PBE0-D3(BJ)": 55.5, "r²SCAN-D4": 49.3, "LC-ωPBE-D3(BJ)": 52.6, "CCSD(T)": 70.6, "ωB97M-V in C-PCM": 61.4}, "energy_without_thermal_terms_by_ωB97M-V_kJ_per_mol": 1.2, "centre": "Si2", "centre's_charge": 0.91, "centre's_neighbours": [{"atoms": "Si2–Sb3", "group": "SbH₂, which leaves", "length_ang": 2.621, "bond_order": 0.93, "charge": 0.08}, {"atoms": "Si2–O1", "group": "OH", "length_ang": 1.781, "bond_order": 0.55, "charge": -0.92, "hydrogen_bonds_accepted": 1, "angle_from_the_leaving_atom": 96}, {"atoms": "Si2–F4", "group": "F", "length_ang": 1.927, "bond_order": 0.32, "charge": -0.65, "hydrogen_bonds_accepted": 1, "angle_from_the_leaving_atom": 85}, {"atoms": "Si2–H9", "group": "H", "length_ang": 1.484, "bond_order": 0.89, "charge": -0.2, "angle_from_the_leaving_atom": 122}, {"atoms": "Si2–H10", "group": "H", "length_ang": 1.485, "bond_order": 0.9, "charge": -0.19, "angle_from_the_leaving_atom": 119}], "other_changing_bonds": [{"atoms": "F4–H13", "length_ang": 1.516, "bond_order": 0.16}, {"atoms": "O5–H14", "length_ang": 1.194, "bond_order": 0.43}, {"atoms": "O7–H14", "length_ang": 1.226, "bond_order": 0.4}]}, {"point": "intermediate 1", "what": "an adduct", "molecules": "SbSiH₅OF⁻ + H₃O⁺ + 2 H₂O", "free_energy_at_25_C_kJ_per_mol": {"ωB97M-V": 48.5, "PBE0-D3(BJ)": 47.2, "r²SCAN-D4": 42.9, "LC-ωPBE-D3(BJ)": 53.3, "CCSD(T)": 53.9, "ωB97M-V in C-PCM": 54.7}, "energy_without_thermal_terms_by_ωB97M-V_kJ_per_mol": -14.5, "centre": "Si2", "centre's_charge": 1.11, "centre's_neighbours": [{"atoms": "Si2–Sb3", "group": "SbH₂, which leaves", "length_ang": 2.821, "bond_order": 0.69, "charge": -0.15}, {"atoms": "Si2–O1", "group": "OH", "length_ang": 1.715, "bond_order": 0.65, "charge": -0.85, "hydrogen_bonds_accepted": 1, "angle_from_the_leaving_atom": 92}, {"atoms": "Si2–F4", "group": "F", "length_ang": 1.752, "bond_order": 0.41, "charge": -0.64, "hydrogen_bonds_accepted": 1, "angle_from_the_leaving_atom": 176}, {"atoms": "Si2–H9", "group": "H", "length_ang": 1.482, "bond_order": 0.87, "charge": -0.2, "angle_from_the_leaving_atom": 91}, {"atoms": "Si2–H10", "group": "H", "length_ang": 1.485, "bond_order": 0.86, "charge": -0.21, "angle_from_the_leaving_atom": 86}]}, {"point": "saddle 2", "what": "Between the two ends of its descents, Si2–Sb3 breaks.", "unstable_mode_per_cm": "38i", "that_mode_mostly_changes": ["Si2–Sb3"], "free_energy_at_25_C_kJ_per_mol": {"ωB97M-V": 43.9, "PBE0-D3(BJ)": 51.0, "r²SCAN-D4": 46.2, "LC-ωPBE-D3(BJ)": 55.1, "CCSD(T)": 45.9, "ωB97M-V in C-PCM": 43.4}, "energy_without_thermal_terms_by_ωB97M-V_kJ_per_mol": -2.8, "note": "By ωB97M-V, with the thermal terms, it lies under a neighbouring minimum, and so is no barrier from that side.", "centre": "Si2", "centre's_charge": 1.42, "centre's_neighbours": [{"atoms": "Si2–Sb3", "group": "SbH₂, which leaves", "length_ang": 3.742, "bond_order": 0.12, "charge": -0.56}, {"atoms": "Si2–O1", "group": "OH", "length_ang": 1.658, "bond_order": 0.71, "charge": -0.88, "hydrogen_bonds_accepted": 1, "angle_from_the_leaving_atom": 69}, {"atoms": "Si2–F4", "group": "F", "length_ang": 1.636, "bond_order": 0.59, "charge": -0.58, "hydrogen_bonds_accepted": 1, "angle_from_the_leaving_atom": 170}, {"atoms": "Si2–H9", "group": "H", "length_ang": 1.471, "bond_order": 0.88, "charge": -0.2, "angle_from_the_leaving_atom": 77}, {"atoms": "Si2–H10", "group": "H", "length_ang": 1.471, "bond_order": 0.88, "charge": -0.19, "angle_from_the_leaving_atom": 81}], "other_imaginary_modes_counted_as_real_per_cm": ["46i"]}, {"point": "intermediate 2", "what": "an intermediate with the bond broken and a new group on the centre", "molecules": "SiH₃OF + SbH₂⁻ + H₃O⁺ + 2 H₂O", "free_energy_at_25_C_kJ_per_mol": {"ωB97M-V": 30.0, "PBE0-D3(BJ)": 34.6, "r²SCAN-D4": 27.3, "LC-ωPBE-D3(BJ)": 41.4, "CCSD(T)": 32.8, "ωB97M-V in C-PCM": 31.3}, "energy_without_thermal_terms_by_ωB97M-V_kJ_per_mol": -22.0, "centre": "Si2", "centre's_charge": 1.44, "centre's_neighbours": [{"atoms": "Si2–Sb3", "group": "SbH₂, which leaves", "length_ang": 4.427, "bond_order": 0, "charge": -0.5}, {"atoms": "Si2–O1", "group": "OH", "length_ang": 1.635, "bond_order": 0.79, "charge": -0.88, "hydrogen_bonds_accepted": 1, "angle_from_the_leaving_atom": 51}, {"atoms": "Si2–F4", "group": "F", "length_ang": 1.635, "bond_order": 0.59, "charge": -0.58, "hydrogen_bonds_accepted": 1, "angle_from_the_leaving_atom": 90}, {"atoms": "Si2–H9", "group": "H", "length_ang": 1.471, "bond_order": 0.9, "charge": -0.18, "angle_from_the_leaving_atom": 157}, {"atoms": "Si2–H10", "group": "H", "length_ang": 1.472, "bond_order": 0.88, "charge": -0.19, "angle_from_the_leaving_atom": 75}]}, {"point": "saddle 3", "what": "Between the two ends of its descents, H18 moves from O7 to Sb3.", "unstable_mode_per_cm": "1115i", "that_mode_mostly_changes": ["O7–H18", "Sb3–H18"], "free_energy_at_25_C_kJ_per_mol": {"ωB97M-V": 29.5, "PBE0-D3(BJ)": 34.3, "r²SCAN-D4": 23.0, "LC-ωPBE-D3(BJ)": 39.1, "CCSD(T)": 32.9, "ωB97M-V in C-PCM": 25.7}, "energy_without_thermal_terms_by_ωB97M-V_kJ_per_mol": -12.4, "note": "By ωB97M-V, with the thermal terms, it lies under a neighbouring minimum, and so is no barrier from that side.", "centre": "Si2", "centre's_charge": 1.45, "centre's_neighbours": [{"atoms": "Si2–Sb3", "group": "SbH₂, which leaves", "length_ang": 4.217, "bond_order": 0, "charge": -0.31}, {"atoms": "Si2–O1", "group": "OH", "length_ang": 1.633, "bond_order": 0.79, "charge": -0.9, "hydrogen_bonds_accepted": 1, "angle_from_the_leaving_atom": 82}, {"atoms": "Si2–F4", "group": "F", "length_ang": 1.629, "bond_order": 0.61, "charge": -0.6, "hydrogen_bonds_accepted": 0, "angle_from_the_leaving_atom": 159}, {"atoms": "Si2–H9", "group": "H", "length_ang": 1.473, "bond_order": 0.88, "charge": -0.2, "angle_from_the_leaving_atom": 53}, {"atoms": "Si2–H10", "group": "H", "length_ang": 1.471, "bond_order": 0.89, "charge": -0.19, "angle_from_the_leaving_atom": 87}], "other_changing_bonds": [{"atoms": "Sb3–H18", "length_ang": 2.081, "bond_order": 0.49}, {"atoms": "O7–H18", "length_ang": 1.199, "bond_order": 0.44}]}, {"point": "the products' complex", "molecules": "SiH₃OF + SbH₃ + 3 H₂O", "free_energy_at_25_C_kJ_per_mol": {"ωB97M-V": -73.0, "PBE0-D3(BJ)": -55.8, "r²SCAN-D4": -66.4, "LC-ωPBE-D3(BJ)": -64.9, "CCSD(T)": -69.5, "ωB97M-V in C-PCM": -68.7}, "energy_without_thermal_terms_by_ωB97M-V_kJ_per_mol": -113.6, "centre": "Si2", "centre's_charge": 1.45, "centre's_neighbours": [{"atoms": "Si2–Sb3", "group": "SbH₃, which leaves", "length_ang": 4.327, "bond_order": 0, "charge": 0.35}, {"atoms": "Si2–O1", "group": "OH", "length_ang": 1.627, "bond_order": 0.8, "charge": -0.91, "hydrogen_bonds_accepted": 1}, {"atoms": "Si2–F4", "group": "F", "length_ang": 1.63, "bond_order": 0.6, "charge": -0.6, "hydrogen_bonds_accepted": 0}, {"atoms": "Si2–H9", "group": "H", "length_ang": 1.472, "bond_order": 0.89, "charge": -0.19}, {"atoms": "Si2–H10", "group": "H", "length_ang": 1.474, "bond_order": 0.88, "charge": -0.2}]}], "barrier": {"at_25_C_kJ_per_mol": {"ωB97M-V": 55.8, "PBE0-D3(BJ)": 55.5, "r²SCAN-D4": 49.3, "LC-ωPBE-D3(BJ)": 55.1, "CCSD(T)": 70.6, "ωB97M-V in C-PCM": 61.4}, "range_over_the_methods_kJ_per_mol": 21.3, "that_range_as_percent_of_ωB97M-V's_barrier": 38, "by_ωB97M-V_it_runs": "from the separate reactants to saddle 1", "its_parts_by_ωB97M-V_kJ_per_mol": {"energy_in_a_vacuum": 23.0, "the_continuum": -21.8, "zero_point_energy": 3.2, "thermal_enthalpy": -1.4, "minus_T_times_entropy": 52.7}, "the_same_rise_by_the_structures'_B3LYP-D4_kJ_per_mol": 63.9}, "rates": [{"celsius": 25, "barrier_by_ωB97M-V_kJ_per_mol": 55.8, "log10_of_the_rate_per_second_with_1_mol_per_L_of_etchant": {"ωB97M-V": 3.0, "PBE0-D3(BJ)": 3.1, "r²SCAN-D4": 4.2, "LC-ωPBE-D3(BJ)": 3.1, "CCSD(T)": 0.4, "ωB97M-V in C-PCM": 2.0}, "log10_of_the_dilute_rate_constant_from_the_separate_reactants_by_ωB97M-V_L_per_mol_s": 3.0}, {"celsius": 80, "barrier_by_ωB97M-V_kJ_per_mol": 66.1, "log10_of_the_rate_per_second_with_1_mol_per_L_of_etchant": {"ωB97M-V": 3.1, "PBE0-D3(BJ)": 3.1, "r²SCAN-D4": 4.1, "LC-ωPBE-D3(BJ)": 3.5, "CCSD(T)": 0.9, "ωB97M-V in C-PCM": 2.3}}], "net_reaction": {"about": "That bond's reaction with the neutral reagent, between separate molecules in the continuum with no explicit water, each at 1 mol/L but for water, which is pure. Against eight measured equilibria, ωB97M-V's net reactions are 28 kJ/mol (109%) too favourable for the four in which HF replaces a borate's OH, and 6 (47%) off on average for the rest. Against the NBS tables (Wagman et al., J. Phys. Chem. Ref. Data 11, Suppl. 2, 1982), ωB97M-V in SMD hydrates a lone HF 14 kJ/mol (43%) too weakly, and a water 4 kJ/mol (16%) too strongly, which by itself makes the side with HF too high.", "smiles": "F + O[SiH2][SbH2] >> O[SiH2]F + [SbH3]", "free_energy_at_25_C_kJ_per_mol": {"ωB97M-V": -119.9, "PBE0-D3(BJ)": -100.8, "r²SCAN-D4": -116.6, "LC-ωPBE-D3(BJ)": -110.1, "CCSD(T)": -115.3, "ωB97M-V in C-PCM": -121.6}, "energy_without_thermal_terms_by_ωB97M-V_kJ_per_mol": -111.7}, "starts_in_the_search": 9048, "series": ["SiH₂(OH) bound to a dopant, in which what changes is the group that leaves", "SiH₂(OH)–SbH₂ with each etchant"], "structures_ang": {"the separate cluster": ["O -0.702 0.194 1.533", "Si -0.836 0.371 -0.122", "Sb 1.322 -0.188 -1.454", "H -0.374 -0.653 1.872", "H -1.944 -0.478 -0.640", "H -1.207 1.795 -0.306", "H 2.279 0.631 -0.284", "H 1.463 -1.673 -0.599"], "the reactants' complex": ["O 1.479 0.742 -0.352", "Si 1.834 -0.753 -0.998", "Sb -0.132 -2.411 -0.603", "F -1.978 0.352 1.992", "O -0.681 1.997 -1.492", "O 0.714 0.745 2.199", "O -2.552 0.499 -0.335", "H -2.227 0.406 0.988", "H 2.019 -0.526 -2.453", "H 3.113 -1.260 -0.432", "H 0.375 -2.667 1.019", "H 0.846 -3.711 -1.163", "H 0.149 1.638 -1.093", "H -1.873 1.081 -0.790", "H -0.714 2.929 -1.226", "H -0.252 0.566 2.182", "H 1.100 -0.004 2.679", "H 1.225 0.758 0.616", "H -2.446 -0.380 -0.736"], "saddle 1": ["O 0.552 0.434 -2.281", "Si 1.379 -0.113 -0.801", "Sb 0.685 1.952 0.658", "F 2.053 -0.828 0.857", "O -0.005 -1.440 2.194", "O -1.992 0.260 -1.341", "O -2.026 -1.085 0.913", "H 0.795 1.323 -2.582", "H 0.570 -1.356 -0.822", "H 2.766 -0.183 -1.328", "H 0.866 3.072 -0.638", "H 2.293 2.248 1.192", "H 0.847 -1.209 1.691", "H -0.980 -1.246 1.533", "H -0.038 -0.859 2.973", "H -1.100 0.379 -1.768", "H -2.316 1.160 -1.179", "H -1.953 -0.557 0.050", "H -2.395 -1.952 0.678"], "intermediate 1": ["O 0.545 1.297 0.502", "Si -1.148 1.144 0.726", "Sb -1.675 2.318 -1.784", "F -0.811 0.311 2.230", "O 0.469 -2.086 2.087", "O 0.458 -1.417 -2.076", "O 1.707 -0.985 0.133", "H 0.773 1.848 -0.265", "H -1.885 2.229 1.415", "H -1.884 -0.040 0.212", "H -0.281 3.334 -1.900", "H -0.866 1.076 -2.681", "H -0.048 -1.277 2.303", "H 1.008 -2.271 2.873", "H 1.295 -1.539 0.896", "H -0.008 -0.575 -2.249", "H -0.249 -2.078 -1.993", "H 1.363 -0.040 0.310", "H 1.236 -1.248 -0.740"], "saddle 2": ["O 0.243 1.077 0.467", "Si 0.428 1.851 -0.988", "Sb 3.720 1.490 0.753", "F -1.100 1.823 -1.572", "O -0.205 -3.123 0.207", "O -1.394 -0.931 0.819", "O -3.022 -0.293 -1.052", "H 1.138 1.020 0.905", "H 1.235 1.106 -1.967", "H 0.780 3.273 -0.858", "H 3.723 1.657 2.476", "H 3.952 -0.218 0.912", "H 0.558 -2.968 -0.375", "H -0.724 -0.178 0.748", "H -0.910 -1.803 0.574", "H 0.166 -3.557 0.993", "H -2.100 -0.731 0.097", "H -3.897 -0.004 -0.745", "H -2.590 0.512 -1.394"], "intermediate 2": ["O 0.479 0.331 -1.448", "Si 1.837 -0.570 -1.311", "Sb 0.407 2.763 1.228", "F 1.682 -1.592 -0.045", "O -0.380 -1.874 1.930", "O -2.138 -0.566 -1.359", "O -1.797 0.092 1.090", "H 0.321 1.025 -0.752", "H 1.934 -1.411 -2.513", "H 3.032 0.238 -1.016", "H 0.729 3.454 -0.324", "H 1.947 1.975 1.211", "H 0.408 -1.866 1.356", "H -1.243 -0.688 1.470", "H -0.041 -1.749 2.831", "H -1.240 -0.285 -1.644", "H -2.759 -0.009 -1.856", "H -1.158 0.890 1.042", "H -2.019 -0.158 0.112"], "saddle 3": ["O -1.505 -0.001 -0.400", "Si -1.372 0.757 -1.840", "Sb 2.690 0.895 -0.719", "F -2.688 0.413 -2.736", "O -0.318 -2.383 0.032", "O -0.766 0.861 2.138", "O 1.208 -0.822 1.648", "H -1.143 0.716 1.240", "H -0.223 0.268 -2.622", "H -1.410 2.209 -1.611", "H 3.475 2.010 0.343", "H 1.329 1.954 -0.851", "H 0.150 -2.761 -0.731", "H -0.864 -3.104 0.385", "H -1.127 -0.913 -0.287", "H -0.449 1.778 2.133", "H 0.500 -0.165 1.945", "H 1.806 -0.210 0.807", "H 0.707 -1.504 1.124"], "the products' complex": ["O -0.915 -1.084 -0.736", "Si -2.148 -1.342 0.293", "Sb 0.892 1.188 2.048", "F -3.365 -2.070 -0.509", "O 2.256 0.945 -1.495", "O 1.805 -1.550 -0.397", "O -0.428 1.183 -1.941", "H -0.766 1.915 -1.401", "H -1.723 -2.305 1.322", "H -2.717 -0.087 0.817", "H 0.213 1.908 3.456", "H -0.080 -0.215 2.253", "H -0.801 -0.198 -1.211", "H 2.503 1.531 -0.763", "H 2.189 0.049 -1.080", "H 2.003 -1.499 0.551", "H 0.824 -1.486 -0.450", "H -0.298 1.919 1.049", "H 0.556 1.200 -1.807"]}, "run_times": ["search by a learned potential (OrbMol-v2) plus a model of solvation, 2 runs (11 to 19 atoms): 238 to 1,316 s each on 16 vCPUs (AMD EPYC).", "convergence of saddles, with the descents to their ends, by B3LYP-D4 in C-PCM water, in PySCF, 3 runs (19 atoms): 302 to 667 s each on 8 vCPUs (AMD EPYC, Intel Xeon).", "relaxation of the lowest candidates by B3LYP-D4 in C-PCM water, in PySCF, 4 runs (19 atoms): 229 to 345 s each on 8 vCPUs (AMD EPYC, Intel Xeon).", "vibrations by B3LYP-D4 in C-PCM water, in PySCF, 7 runs (19 atoms): 249 to 386 s each on 16 vCPUs (AMD EPYC, Intel Xeon).", "search by a learned potential (OrbMol-v2) plus a model of solvation, 4 runs (2 to 8 atoms): 11 to 99 s each on 4 vCPUs (AMD EPYC).", "relaxation of the lowest candidates by B3LYP-D4 in C-PCM water, in PySCF, 5 runs (2 to 11 atoms): 12 to 117 s each on 4 vCPUs (AMD EPYC, Intel Xeon).", "vibrations by B3LYP-D4 in C-PCM water, in PySCF, 5 runs (2 to 11 atoms): 7 to 113 s each on 4 vCPUs (AMD EPYC).", "def2-TZVPD single points in PySCF, in four functionals in SMD water, and in ωB97M-V also in C-PCM and a vacuum, 12 runs (2 to 19 atoms): 11 to 348 s each on 4 vCPUs (AMD EPYC, Intel Xeon)."]}